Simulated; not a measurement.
{"film": "amorphous Ga₂O₃", "defect": "one added H", "method": "Plane-wave PAW DFT in VASP 6.6.1, with the potentials In_d, Ga_d_GW, Zn, O and H, at 450 eV, in a periodic amorphous cell of about 72 metal atoms, made self-consistent at the one k-point (¼, ¼, ¼). Each run begins with a rough one in PBEsol, which in a charged cell gives a BRMIX warning, as it starts from neutral atoms. Every run is a single point at a structure that r²SCAN relaxed in our DFT code, in a cell that a learned potential had quenched. A defect's structure is a minimum from a search about one site. It needn't be the lowest there, nor its charge the stable one. The cell has one defect for about 100 O, and a uniform background cancels any charge. Its O are matched to the perfect film's by the least movement, which also names any vacant site, and a distance from the defect is from the nearest of that site and its H. r²SCAN and LAK are meta-GGAs, and HSE06 is a screened hybrid. A quadrupole coupling, as NMR sees it, is C_Q = eQV_zz/h, where V_zz is the largest principal value in size of the electric field gradient at the nucleus, with the atoms at rest and no spin. η is that tensor's asymmetry, from 0 to 1, and near 1 the sign of C_Q means little. Q is 2.85783 for ²H, −25.58 for ¹⁷O, 772 for ¹¹⁵In, 107 for ⁷¹Ga and 122 for ⁶⁷Zn, in mb (Pyykkö, Mol. Phys. 116, 1328, 2018), the last good to 8%. The cores are frozen, so their polarisation is left out. The atoms described are any H, any hydroxyl's O, the nearest metal to any H on metal and, where electrons are trapped, the nearby metal or pair of metals whose spheres gain most s electrons in r²SCAN. Beside an H, those must also match the metals that hold the electrons in our DFT code. If that leaves no O or no metal, the most changed one is added, which is that within 4 Å whose 1s level the defect moves most, up or down. In, Ga and Zn count as bonded to O within 2.65, 2.35 and 2.5 Å, and to H within 2.45, 2.2 and 2.25, and H to O within 1.3.", "film's_making": "The film is modelled by 8 cubic, periodic and stoichiometric cells of 180 atoms, with no surface and no hydrogen of their own. A learned potential cooled each from a melt, at 10 K/ps from 1,900 to 700 K, at no pressure. r²SCAN relaxed the cells to zero pressure, though a cube keeps a shear stress of about 1 GPa, and aged them: it put a vacancy (neutral, and +2) or a proton at each O, or a hydride beside each metal atom, relaxed, undid that and relaxed again, and kept any form that was over 0.04 eV lower with no O–O or metal–metal bond. A wider search can still find lower ones. A sputtered or ALD film isn't made so, and its structure may differ.", "known_errors": "Against PySCF's r²SCAN with all electrons in 11 small molecules, the gradients at In, Ga and Zn were on average 10 to 12% too small with the usual potentials, and 2 to 4% with semicore ones, which free the next s and p shells. With either they were about 4% too small at O, and 3% too large at H. In four cells of amorphous InGaZnO₄, semicore potentials raised In's by 10%, Ga's by 9% and Zn's by 4%. No value here is corrected for that. In five defects' cells with the usual potentials, a cutoff of 600 eV or four k-points moved an element's in r²SCAN by under 1% on average. No larger cell was tried, and no second code has repeated a film.", "lab_check": "Against seven measured couplings of Zn, Ga and O in crystalline oxides and hydroxides, r²SCAN's median miss was 20%, which misses our bar of 15%, LAK's 20% and HSE06's 18%. r²SCAN's were 20 to 26% too small at three Ga, 43% at the one Zn, and up to 17% too large at three O. With semicore potentials, which we tried afterwards, its median miss was 18%. We found none at In or H, or in a film.", "series": "Quadrupole couplings: added H atoms in amorphous Ga₂O₃", "cell": {"name": "cell 3, site 165", "atoms_with_no_defect": "Ga72 O108", "side_Å": 12.74, "film's_density_g/cm³": 5.26}, "charge": "−1", "hydrogen_is": "a hydroxyl", "atoms_within_4_Å_of_the_defect_or_described_below,_by_their_numbers_in_this_cell,_xyz_in_Å": "H 180: 0.00 0.00 0.00; O 168: -0.12 -0.04 0.96; O 178: -0.01 -0.89 -1.79; Ga 25: 0.58 1.40 2.06; Ga 50: 0.57 -2.47 -0.62; Ga 68: -1.78 -1.71 1.29; O 73: 2.44 0.89 -1.25; O 165: -1.35 -2.59 -0.24; Ga 4: -2.30 1.54 1.02; O 133: -0.73 2.55 1.33; O 77: -2.81 -0.19 1.15; Ga 49: 1.60 -0.40 -2.58; O 79: 2.34 -1.76 -1.35; O 124: -2.25 2.26 -0.70; Ga 24: 2.19 2.45 -0.25; O 126: 2.31 1.81 1.49; Ga 30: -1.31 -1.25 -3.02; Ga 2: 1.60 -2.84 1.54; Ga 64: 3.54 -0.54 -0.69; O 160: 0.19 0.57 3.60; O 171: -0.85 -2.40 2.68; O 176: 0.84 3.51 -0.90; O 91: -2.66 -0.05 -2.61; Ga 40: -2.36 1.73 -2.46; Ga 43: -0.98 3.70 -0.57; Ga 62: 0.07 -1.24 3.78; O 131: -0.77 2.14 -3.28", "about_this_form": ["Its H is bonded as at charge +1, and metals nearby trap the two further electrons. Except in Ga-rich films with no In, such forms nearly always lie over their site's form at +1 in HSE06, even with the Fermi level at the conduction edge.", "The film doesn't go back once this defect is undone, so its changes include a lasting rearrangement."], "nuclei": [{"nucleus": "²H of atom 180", "is": "a hydroxyl's H", "neighbours_(and_how_many_O_each_metal_has)": "nearest O at 0.971 and 2.00 Å; its O has Ga at 1.94 Å (5 O)", "C_Q_MHz": {"r²SCAN": 0.276, "LAK": 0.276, "HSE06": 0.278}, "η": {"r²SCAN": 0.05, "LAK": 0.05, "HSE06": 0.05}}, {"nucleus": "¹⁷O of atom 168", "is": "a hydroxyl's O", "neighbours_(and_how_many_O_each_metal_has)": "Ga at 1.94 Å (5 O); H at 0.971 Å", "from_the_defect_Å": 0.97, "in_the_perfect_film": "Ga at 1.83 Å (4 O), Ga at 1.87 Å (5 O), Ga at 2.19 Å (5 O)", "moved_from_there_Å": 1.77, "in_the_perfect_film_in_r²SCAN": {"C_Q_MHz": 4.36, "η": 0.59}, "C_Q_MHz": {"r²SCAN": -6.46, "LAK": -6.67, "HSE06": -6.52}, "η": {"r²SCAN": 0.89, "LAK": 0.81, "HSE06": 0.9}}, {"nucleus": "⁷¹Ga of atom 2", "is": "a metal with a share of the trapped electrons", "neighbours": "O at 1.89, 1.95 and 1.96 Å; nearest metal Ga at 2.42 Å", "from_the_defect_Å": 3.6, "in_the_perfect_film": "O at 1.82, 1.83, 1.88 and 1.90 Å; nearest metal Ga at 2.98 Å", "moved_from_there_Å": 0.23, "s_electrons_gained_in_r²SCAN": 0.11, "in_the_perfect_film_in_r²SCAN": {"C_Q_MHz": -16.3, "η": 0.36}, "C_Q_MHz": {"r²SCAN": -26.3, "LAK": -27.9, "HSE06": -27.4}, "η": {"r²SCAN": 0.38, "LAK": 0.35, "HSE06": 0.36}}, {"nucleus": "⁷¹Ga of atom 50", "is": "a metal with a share of the trapped electrons", "neighbours": "O at 1.95, 1.95, 2.04 and 2.05 Å; nearest metal Ga at 2.42 Å", "from_the_defect_Å": 2.61, "in_the_perfect_film": "O at 1.87, 1.88, 1.91, 1.94 and 1.96 Å; nearest metal Ga at 2.90 Å", "moved_from_there_Å": 0.35, "s_electrons_gained_in_r²SCAN": 0.1, "in_the_perfect_film_in_r²SCAN": {"C_Q_MHz": 14.9, "η": 0.24}, "C_Q_MHz": {"r²SCAN": 20.9, "LAK": -22.4, "HSE06": -21.9}, "η": {"r²SCAN": 0.99, "LAK": 0.95, "HSE06": 0.97}}], "other_atoms_within_4_Å": {"columns": "the atom (and its neighbours), its distance from the defect in Å, C_Q in MHz in the perfect film in r²SCAN, the same here in r²SCAN, LAK and HSE06, and η here in r²SCAN", "rows": ["O 178 (Ga3) 2.00 3.76 3.56 3.28 3.71 0.20", "Ga 25 (5 O, was 4 O) 2.56 20.2 -16.4 -16.6 -17.1 0.72", "Ga 68 (4 O, was 5 O) 2.78 21.5 25.5 26.1 26.2 0.26", "O 73 (Ga3) 2.88 5.79 5.39 5.10 5.55 0.91", "O 165 (Ga3) 2.93 5.26 5.98 5.61 6.17 0.29", "Ga 4 (4 O) 2.95 -18.9 -23.1 -23.3 -24.1 0.90", "O 133 (Ga4, was Ga3) 2.97 4.93 2.82 2.66 2.95 0.50", "O 77 (Ga3) 3.04 5.82 5.37 4.94 5.62 0.91", "Ga 49 (5 O) 3.06 -13.3 -16.9 -17.2 -17.6 0.48", "O 79 (Ga4) 3.22 -4.20 -3.62 -3.45 -3.75 0.84", "O 124 (Ga3) 3.26 4.72 4.99 4.61 5.22 0.34", "Ga 24 (4 O) 3.29 20.8 17.4 17.4 17.9 0.76", "O 126 (Ga3) 3.29 6.07 6.54 6.21 6.70 0.33", "Ga 30 (4 O) 3.52 -7.5 -8.5 -8.5 -8.8 0.73", "Ga 64 (4 O) 3.64 -21.6 -20.5 -20.7 -21.4 0.46", "O 160 (Ga3, was Ga2) 3.66 -5.66 4.87 4.51 5.08 0.73", "O 171 (Ga3) 3.70 5.98 5.63 5.35 5.78 0.07", "O 176 (Ga3) 3.72 5.91 6.23 5.87 6.40 0.52", "O 91 (Ga3) 3.73 5.51 5.57 5.13 5.83 0.23", "Ga 40 (4 O) 3.82 2.8 -3.5 -3.3 -3.4 0.71", "Ga 43 (5 O) 3.87 8.5 8.4 8.5 8.6 0.39", "Ga 62 (4 O) 3.97 23.8 26.9 27.0 27.5 0.49", "O 131 (Ga3) 3.99 4.75 4.82 4.51 4.96 0.33"]}, "run_times": ["r²SCAN ground state, with core levels and field gradients, in VASP, 2 runs (180 to 181 atoms): 411 to 475 s each on 16 vCPUs (AMD EPYC, Intel Xeon).", "LAK ground state, with core levels and field gradients, in VASP (181 atoms): 736 s on 16 vCPUs (AMD EPYC).", "HSE06 ground state, with core levels and field gradients, in VASP (181 atoms): 3,858 s on 16 vCPUs (AMD EPYC)."]}